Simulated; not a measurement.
{"formula": "Bi2ScIrO8", "space_group": "Cmmm", "property": "a calculation that gave no result", "of": {"calculation": "magnetocrystalline anisotropy", "settings": {"functional": "r2SCAN", "self-consistent": false}}, "method": {"name": "magnetocrystalline anisotropy, for the crystal as relaxed in r²SCAN", "program": "dft"}, "notes": ["The remaining notes are on the crystal's structure and ground state.", "Without a U, r²SCAN can turn an insulating oxide or halide with moments into a metal.", "The magnetic orders were compared without spin–orbit coupling, which is strong on Ir, and can change which is lowest.", "r²SCAN can give a metal moments that are too large, or that the real one lacks, and can choose the wrong order."], "caution": "The crystal's structure or ground state is in some doubt; see the notes after the results.", "structure": {"cell": {"a": 6.87, "b": 6.868, "c": 6.698}, "sites": [["Bi", "4k", 0, 0, 0.2505], ["Sc", "2b", 0.5, 0, 0], ["Ir", "2c", 0.5, 0, 0.5], ["O", "4g", 0.1959, 0, 0], ["O", "4h", 0.222, 0, 0.5], ["O", "8n", 0, 0.3198, 0.2624]], "relaxed_in": "r²SCAN", "starting_structure": "a calculated one from the Alexandria database"}, "ground_state": {"method": "r²SCAN", "program": "dft", "energy_above_hull_meV_per_atom": 102, "magnetic_order": "ferromagnetic", "kind_of_order_is_decided_in_this_method": false}, "notes_on_the_results": {"notes": ["The anisotropy is not settled, since the spins' response to spin–orbit coupling could not be solved.", "The remaining notes are on the crystal's structure and ground state.", "The magnetic order is undecided, since the lowest states are too close to rank with confidence.", "Spin–orbit coupling takes the ground state's density of states at the Fermi level from 0.25 to 0.31 per eV per atom."]}, "run_times": {"this_calculation": ["r²SCAN single point with force-theorem magnetic anisotropy, stopped by an error (12 atoms, 256 k-points, spin-polarised): 32 s on 16 vCPUs (AMD EPYC)."]}}